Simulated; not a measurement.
{"formula": "ZnInGa", "space_group": "C2/m", "property": "Bader charges", "method": {"name": "r²SCAN, with Bader's analysis of the density", "program": "our DFT code", "known_error": "In our tests on over 100 crystals, our DFT code's and VASP's mean charges of an element differed by 0.01 e in the median, and by about 0.3 e at most, in perchlorates, where our DFT code's match a calculation with all the electrons."}, "notes": ["A Bader charge is not an oxidation state: in a salt it's usually smaller, and in an alloy it also counts how the atoms share the space.", "Our own script averages the atoms' charges, and gives any maximum of the density on a bond between two like atoms of a non-metal or metalloid to those atoms.", "Electrons between the atoms, as in an electride, count as an atom's unless the density has a maximum there."], "values": {"mean_charges_e": {"Zn": -0.2, "In": 0.26, "Ga": -0.05}, "mean_basin_volumes_Å3": {"Zn": 16.8, "In": 22.9, "Ga": 19.9}}, "structure": {"cell": {"a": 9.364, "b": 4.148, "c": 7.49, "beta": 124.96}, "sites": [["Zn", "4i", 0.1502, 0, 0.1886], ["In", "4i", 0.4241, 0, 0.1541], ["Ga", "4i", 0.1645, 0, 0.5539]], "relaxed_in": "r²SCAN", "starting_structure": "a calculated one from the Alexandria database"}, "ground_state": {"method": "r²SCAN", "program": "our DFT code", "energy_above_hull_meV_per_atom": 62, "magnetic_order": "none"}, "run_times": {"this_property": ["Our DFT code, r²SCAN single point with Bader charges (6 atoms, 768 k-points): 35 s on 4 vCPUs (AMD EPYC)."]}}